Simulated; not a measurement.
{"formula": "CaBiAlO4", "space_group": "Cmcm", "property": "Bader charges", "method": {"name": "r²SCAN, with Bader's analysis of the density", "program": "our DFT code", "known_error": "In our tests on over 100 crystals, our DFT code's and VASP's mean charges of an element differed by 0.01 e in the median, and by about 0.3 e at most, in perchlorates, where our DFT code's match a calculation with all the electrons."}, "notes": ["A Bader charge is not an oxidation state: in a salt it's usually smaller, and in an alloy it also counts how the atoms share the space.", "Our own script averages the atoms' charges, and gives any maximum of the density on a bond between two like atoms of a non-metal or metalloid to those atoms.", "The values leave out spin–orbit coupling.", "The remaining notes are on the crystal's structure and ground state.", "With spin–orbit coupling a gap in r²SCAN is usually too narrow, so it needn't be nearer the real one than the gap without."], "structure": {"cell": {"a": 5.912, "b": 9.34, "c": 7.184}, "sites": [["Ca", "4a", 0, 0, 0], ["Bi", "4c", 0, 0.3291, 0.25], ["Al", "4c", 0, 0.6476, 0.25], ["O", "8f", 0, 0.2458, 0.5533], ["O", "8g", 0.2268, 0.5175, 0.25]], "relaxed_in": "r²SCAN", "starting_structure": "a calculated one from the Alexandria database"}, "values": {"mean_charges_e": {"Ca": 1.62, "Bi": 1.86, "Al": 2.54, "O": -1.5}, "mean_basin_volumes_Å3": {"Ca": 11.9, "Bi": 19.8, "Al": 3.5, "O": 16.0}}, "ground_state": {"method": "r²SCAN", "program": "our DFT code", "energy_above_hull_meV_per_atom": 104, "magnetic_order": "none"}, "notes_on_the_results": {"notes": ["The remaining notes are on the crystal's structure and ground state.", "Without spin–orbit coupling, a wide gap in r²SCAN of an oxide of Bi is typically within about 10% of the measured edge of absorption."]}, "run_times": {"this_property": ["Our DFT code, r²SCAN single point with Bader charges (14 atoms, 192 k-points): 11 s on 4 vCPUs (AMD EPYC)."]}}